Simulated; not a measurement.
{"formula": "LaYIr2Ga2", "space_group": "P-3m1", "property": "optical response and colour of a metal", "method": {"name": "r²SCAN", "program": "dft", "known_error": "In our tests on 21 metals, its reflectance near 633 nm missed the measured one by 4 percentage points in the median, but by 19 to 28 in copper, TiN and AuAl₂, and in an earlier test by 38 in VN."}, "notes": ["The spectrum is that of independent particles, without local fields or spin–orbit coupling. The free electrons' damping isn't calculated, but taken as 0.1 eV. The transitions between bands are smeared by 0.1 eV, and their lifetimes, which would smooth peaks and dips, are left out.", "A reflectance is a flat surface's at normal incidence, and the colour is that of its mirror reflection in daylight. They and ε are means over polarisations. The film is free-standing and has that mean ε, and the sunlight is AM1.5G. The sphere is far smaller than the wavelength, and a value for a range is a mean over photon energy. The dip is the lowest clear local minimum from 390 to 750 nm, and its place is only rough.", "r²SCAN misplaces the f levels of La, so the transitions from or to them are unreliable.", "The lowest plasmon is taken as the first energy at which ε₁ rises through zero with an ε₂ under 2, or under 5 if that zero is sharp. The strongest peak of energy loss can lie far higher. Over 8 eV ε₁ often grazes zero, so the plasmon can be many eV wide, and another zero could have counted. Its energy hasn't been tested against measurement."], "structure": {"cell": {"a": 4.345, "c": 7.684}, "sites": [["La", "1a", 0, 0, 0], ["Y", "1b", 0, 0, 0.5], ["Ir", "2d", "1/3", "2/3", 0.2714], ["Ga", "2d", "1/3", "2/3", 0.7247]], "relaxed_in": "r²SCAN", "starting_structure": "a calculated one from the Alexandria database"}, "values": {"unscreened_plasma_energy_of_free_electrons_eV": 4.51, "least_unscreened_plasma_energy_over_polarisations_eV": 3.59, "polarisation_of_plasmon_and_onset": "across c", "lowest_plasmon_eV": 14.4, "interband_onset_eV": null, "reflectance_percent": {"450 nm": 51, "550 nm": 57, "633 nm": 54, "650 nm": 53}, "permittivity_at_633_nm": {"ε1": 2.5, "ε2": 20}, "dip_in_reflectance": {"wavelength_nm": 690, "reflectance_percent": 51}, "interband_ε2": {"0.5 eV": 63, "0.75 eV": 43, "1 eV": 23, "1.25 eV": 19, "1.5 eV": 19, "2 eV": 20, "3 eV": 13, "5 eV": 5.8}, "colour_CIELAB": {"L*": 80, "a*": -3, "b*": 4, "C*": 6}, "sunlight_absorbed_by_an_opaque_piece_percent": 41, "daylight_through_a_10_nm_film_percent": 22, "width_of_hyperbolic_range_eV": 0.0, "absorption_of_a_small_sphere_in_water_um2_per_um3": {"400 to 700 nm": 16, "700 to 1350 nm": 6.4}, "mean_interband_ε2_from_800_to_2500_nm": 31}, "ground_state": {"method": "r²SCAN", "program": "dft", "energy_above_hull_meV_per_atom": 38, "magnetic_order": "none"}, "notes_on_the_results": {"notes": ["The free electrons' plasma energy is 4.51 eV (4.9 across c and 3.6 along c). The plasmon is given for light polarised across c, where the crystal conducts best. That polarisation's ε₁ first rises through zero at 5.63 eV, but with an ε₂ of 4.6 that is too damped to count as a plasmon. With such a loss a zero counts only if its width is under a fifth of its energy, and this one's width is 1.91 eV. The lowest zero that is sharp, or has little loss, is the plasmon at 14.40 eV.", "Up to 8 eV, the mean ε₂ of the transitions between bands has a local peak of 6.5 at 6.5 eV. For light polarised across c, the ε₂ of the transitions between bands is already over 1 at 0.3 eV, the lowest energy that is looked at, so no onset is given. A clear window, in which it stays under 1 just above the plasmon, is looked for only where the plasmon lies under 5 eV.", "At 633 nm, by axis, ε is −3.4 + 21i across c and 14 + 19i along c. Depending on the polarisation, it reflects 57% across c and 48% along c, a contrast of 10 points by the unrounded values.", "The absorption of a small sphere of it in water has no strong, clear peak between 0.5 and 5 eV, but rises to 76 μm² per μm³ by 5 eV. The sphere's plasmon needs ε₁ near −3.5 and a small ε₂.", "From 1.19 eV to 2.34 eV, ε₁ is negative for one polarisation and positive for another, and that is the widest of several such stretches. But to count as hyperbolic it has to be larger in size than ε₂ in both, and no such range is 0.05 eV wide. Within that stretch it comes nearest at 1.31 eV, where ε is −8.7 + 23i across c and 5.0 + 13i along c."]}, "run_times": {"this_property": ["r²SCAN single point with independent-particle optics (6 atoms, 576 k-points, 106 bands, k·p interpolation between the k-points): 84 s on 4 vCPUs (Intel Xeon)."]}}